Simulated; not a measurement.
{"formula": "Y5ZrBi6", "space_group": "C2/m", "property": "plasma frequency and Fermi velocity", "method": {"name": "r²SCAN+rVV10", "program": "The DFT code and BoltzTraP2 26.3.1", "known_error": "In our tests on 28 metals, its plasma frequencies missed the measured ones by 13% in the median and were mostly too high, most of all in the magnets Fe and FeSn, at 1.7 and 2.6 times the measured."}, "notes": ["BoltzTraP2 interpolated the bands from 165 irreducible k-points. The sums over the Fermi surface are at 300 K, without spin–orbit coupling. The plasma frequency is Drude's, unscreened. All electrons are taken to have one mean free path λ, which isn't calculated. Correlations that make electrons heavier are left out."], "values": {"plasma_frequency_eV": 2.8, "rms_fermi_velocity_1e5_m_per_s": 5.93, "resistivity_times_mean_free_path_1e-16_ohm_m2": 38.4, "lowest_plasma_frequency_eV": 2.72, "highest_plasma_frequency_eV": 2.92, "resistivity_times_mean_free_path_along_best_axis_1e-16_ohm_m2": 34.9, "resistivity_times_mean_free_path_along_worst_axis_1e-16_ohm_m2": 41.0}, "structure": {"cell": {"a": 7.621, "b": 13.21, "c": 7.627, "beta": 109.47}, "sites": [["Y", "2a", 0, 0, 0], ["Y", "4g", 0, 0.3296, 0], ["Y", "4h", 0, 0.1654, 0.5], ["Zr", "2d", 0, 0.5, 0.5], ["Bi", "4i", 0.2582, 0, 0.7478], ["Bi", "8j", 0.2436, 0.3372, 0.7439]], "relaxed_in": "r²SCAN+rVV10", "starting_structure": "a calculated one from the Alexandria database"}, "ground_state": {"method": "r²SCAN+rVV10", "program": "dft", "energy_above_hull_meV_per_atom": 35, "magnetic_order": "none"}, "notes_on_the_results": {"notes": ["The plasma frequency is 2.92 eV at 8° from the normal to the bc plane, 2.76 at 8° from c and 2.72 along b, with a root mean square of 2.80. On their own k-mesh, these sums have 0.26 states per eV and atom at the Fermi level.", "The resistivity times λ is 34.9 × 10⁻¹⁶ Ω m² at 9° from a, 40.0 at 9° from the normal to the ab plane and 41.0 along b, with a harmonic mean of 38.4."]}, "run_times": {"this_property": ["r²SCAN+rVV10 single point with band energies, 3 runs (12 atoms, 5×5×5 k-mesh): from 15 s (bands at 68 k-points) to 19 s (bands at 165 k-points) on 16 vCPUs, summing to 51 s.", "BoltzTraP2, band interpolation and Boltzmann transport, 2 runs (12 atoms, 6 bands): 3 s (68 irreducible k-points) and 3 s (165 irreducible k-points) on 4 vCPUs (AMD EPYC).", "Together these used 14 vCPU-minutes."]}}